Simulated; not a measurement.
{"material": "Pmmn Cu₃Al(100) on P-31m Ta₂N(0001)", "family": "joints between two conductors", "design": {"substrate": "Ta2N", "film": "Cu3Al", "fit": 1}, "method": "One abrupt interface between two stoichiometric slabs in vacuum, at 0 K, with the film strained to the substrate. Each crystal was relaxed beforehand in r²SCAN+rVV10 in VASP. The learned potential PET-MAD ranked its faces and endings, and with D3 chose the arrangement, and but for a ferromagnet set the film's thinning and inner displacements and each slab's far face, which DFT holds as they are. r²SCAN+rVV10 in our DFT code (PAW, 480 eV, dipole correction) relaxed up to 6 Å on each side of the interface, and the same atoms of each slab alone, for up to three pairs of endings. The values are those of the pair with the highest work of separation less what its two cuts cost in the potential.", "check_against_measurements": {"summary": "The works were compared with published values for 30 pairs. The 6 pairs of solid elements, whose values rest on estimated surface energies, were 0.27 J/m² off (root mean square), but the 24 of a metal on a carbide, nitride or boride, mostly measured as liquid drops and then raised by 28% (the median by which the solid metals' calculated surface energies exceed their liquids' measured surface tensions), were 1.3 J/m² too high on average, and their differences hardly beat predicting none (1.15 against 1.26 J/m²). The work functions of 41 faces, nearly all of elements, were 0.31 eV off, and 0.11 eV too low on average. Works between other compounds, and the distance, are unchecked. About a fifth of the library was added after this comparison: most of its magnets, ordered alloys and semimetals, every crystal of over 24 atoms, and those with Pr, Nd or a noble gas.", "properties": {"work of separation": {"bar": "missed, with an error in a change of 1.18 J/m², against a bar of 0.45 and 1.44 for predicting no change", "least_change_taken_as_resolved": "1.45 J/m²"}, "contact potential": {"bar": "missed, with an error in a change of 0.41 eV, against a bar of 0.30 and 0.82 for predicting no change", "least_change_taken_as_resolved": "0.45 eV"}}}, "known_limit": "Where a line on other endings gives only their values, their warnings weren't printed. Such an ending may have a field, charge in its bands, next to no gap or rearranged atoms, as about half of those in a test of junctions did.", "warnings": ["Nothing tests whether the two crystals would react, or whether this interface could be grown. Other faces, endings or oxygen contents can give very different values."], "substrate": {"formula": "Ta2N", "space_group": "P-31m", "lattice_lengths_A": [5.279, 5.279, 4.923], "face": "(0001)", "cells_in_the_ending": 1, "outer_planes_before_relaxing": "Ta₃, N at 1.2 Å, Ta₃ at 2.4 Å", "bare_work_function_eV": 4.92}, "film": {"formula": "Cu3Al", "space_group": "Pmmn", "lattice_lengths_A": [4.175, 5.096, 4.498], "face": "(100)", "cells_in_the_ending": 1, "outer_planes_before_relaxing": "Cu₃Al, Cu₃Al at 2.1 Å", "bare_work_function_eV": 4.9}, "fit": "2 cells of Cu₃Al(100) on 2 of Ta₂N(0001), with [010] along [11-20], in 48.3 Å² and 102 atoms; the film is strained by +3.6% and +1.6% in the plane and −1.3% along its normal", "values": {"work_of_separation_J_per_m2": 4.37, "shortest_distance_across_A": 2.53, "contact_potential_eV": -0.02}, "standard_errors": {}, "definitions": {"work_of_separation_J_per_m2": "The energy to part the interface into two relaxed slabs, with the film still strained.", "shortest_distance_across_A": "The shortest distance between an atom of the substrate and one of the film.", "contact_potential_eV": "The film's work function less the substrate's, on the bare faces that join."}, "search": ["the learned potential PET-MAD, with D3's dispersion, relaxed 64 placings of 3 pairs of endings, and has a work of separation of 4.75 J/m² for this one", "Ta₂N ends, before relaxing and in one cell of its face, in Ta₃, N at 1.2 Å, Ta₃ at 2.4 Å", "Cu₃Al ends, before relaxing and in one cell of its face, in Cu₃Al, Cu₃Al at 2.1 Å"], "other_endings": ["in the same DFT with Ta₂N ending in N, Ta₃ at 1.2 Å, N at 2.5 Å, which ranks 1.03 J/m² behind: contact potential +0.05 eV and work of separation 3.10 J/m²"], "bonding": "shortest distance across 2.53 Å (Cu–Ta, the film's atom first); contacts within 1.17 times their covalent radii and 0.7 Å of both atoms' shortest: Cu–Ta 29.0 per nm² at 2.53–3.16 Å, Al–Ta 12.4 per nm² at 2.72–3.00 Å", "structure": {"cell_A": [[5.279, 0.0, 0.0], [0.0, 9.144, 0.0], [0.0, 0.0, 40.32]], "symbols": "N N Ta Ta Ta N Ta Ta Ta N N Ta Ta Ta N Ta Ta Ta N N Ta Ta Ta N Ta Ta Ta N N Ta Ta Ta N Ta Ta Ta N N Ta Ta Ta N Ta Ta Ta N N Ta Ta Ta N Ta Ta Ta Cu Cu Cu Al Cu Cu Cu Al Cu Cu Cu Al Cu Cu Cu Al Cu Cu Cu Al Cu Cu Cu Al Cu Cu Cu Al Cu Cu Cu Al Cu Cu Cu Al Cu Cu Cu Al Cu Cu Cu Al Cu Cu Cu Al", "substrate_atoms": 54, "positions_from_the_learned_potential_A": [[2.64, 1.53, 7.29], [0.0, 3.05, 7.28], [4.44, 4.57, 8.23], [4.38, 1.56, 8.23], [1.74, 3.02, 8.23], [0.0, 0.0, 9.46], [0.88, 4.57, 10.65], [3.52, 3.04, 10.65], [0.88, 1.53, 10.65], [2.64, 1.53, 11.89], [5.28, 3.05, 11.89], [4.4, 4.57, 13.14], [4.4, 1.52, 13.14], [1.76, 3.05, 13.14], [0.0, 0.0, 14.35], [0.88, 4.57, 15.56], [3.52, 3.05, 15.57], [0.88, 1.52, 15.56], [2.64, 1.53, 16.81], [5.28, 3.05, 16.81], [4.39, 4.57, 18.04], [4.4, 1.5, 18.05], [1.76, 3.07, 18.05], [5.28, 0.0, 19.28], [0.9, 4.47, 20.48], [3.54, 2.99, 20.44], [0.87, 1.6, 20.5], [0.0, 6.1, 7.29], [2.64, 7.62, 7.28], [1.8, 0.0, 8.23], [1.74, 6.13, 8.23], [4.38, 7.59, 8.23], [2.64, 4.58, 9.46], [3.52, 9.14, 10.65], [0.88, 7.62, 10.65], [3.52, 6.1, 10.65], [0.0, 6.1, 11.89], [2.64, 7.62, 11.89], [1.76, 9.14, 13.14], [1.76, 6.1, 13.14], [4.4, 7.62, 13.14], [2.64, 4.57, 14.35], [3.52, 9.14, 15.56], [0.88, 7.62, 15.57], [3.52, 6.09, 15.57], [0.01, 6.1, 16.82], [2.63, 7.62, 16.81], [1.73, 0.01, 18.04], [1.77, 6.08, 18.07], [4.39, 7.63, 18.04], [2.67, 4.59, 19.28], [3.47, 9.05, 20.47], [0.94, 7.58, 20.42], [3.63, 6.15, 20.49], [4.92, 1.49, 32.95], [0.96, 8.35, 32.96], [3.59, 8.35, 32.95], [2.28, 1.5, 33.04], [2.28, 7.59, 30.91], [0.97, 0.73, 30.92], [3.59, 0.74, 30.92], [4.92, 7.6, 30.93], [4.92, 1.5, 28.88], [0.96, 8.36, 28.88], [3.6, 8.36, 28.88], [2.28, 1.49, 28.88], [2.29, 7.6, 26.85], [0.98, 0.71, 26.84], [3.62, 0.75, 26.84], [4.9, 7.6, 26.84], [5.0, 1.49, 24.8], [0.96, 8.28, 24.81], [3.57, 8.43, 24.78], [2.28, 1.51, 24.8], [2.4, 7.55, 22.68], [1.15, 0.51, 22.76], [3.7, 1.03, 22.74], [4.81, 7.72, 22.74], [4.92, 6.06, 32.95], [0.96, 3.78, 32.96], [3.59, 3.78, 32.95], [2.28, 6.07, 33.04], [2.28, 3.02, 30.91], [0.97, 5.31, 30.92], [3.59, 5.31, 30.92], [4.92, 3.03, 30.93], [4.92, 6.07, 28.88], [0.96, 3.79, 28.88], [3.6, 3.78, 28.88], [2.28, 6.06, 28.88], [2.27, 3.03, 26.85], [0.95, 5.32, 26.84], [3.59, 5.29, 26.84], [4.94, 3.03, 26.84], [4.84, 6.07, 24.8], [0.98, 3.86, 24.79], [3.6, 3.71, 24.82], [2.29, 6.08, 24.8], [2.16, 3.0, 22.7], [0.88, 5.61, 22.74], [3.48, 5.08, 22.77], [5.02, 3.11, 22.76]], "relaxed_positions_A": [[2.64, 1.53, 7.29], [0.0, 3.05, 7.28], [4.44, 4.57, 8.23], [4.38, 1.56, 8.23], [1.74, 3.02, 8.23], [0.0, 0.0, 9.46], [0.88, 4.57, 10.65], [3.52, 3.04, 10.65], [0.88, 1.53, 10.65], [2.64, 1.53, 11.89], [5.28, 3.05, 11.89], [4.4, 4.57, 13.14], [4.4, 1.52, 13.14], [1.76, 3.05, 13.14], [0.0, 0.0, 14.35], [0.88, 4.58, 15.56], [3.52, 3.05, 15.56], [0.88, 1.53, 15.56], [2.64, 1.53, 16.8], [5.28, 3.04, 16.8], [4.39, 4.57, 18.05], [4.4, 1.51, 18.05], [1.76, 3.06, 18.03], [5.27, -0.0, 19.28], [0.87, 4.47, 20.47], [3.51, 2.96, 20.43], [0.83, 1.6, 20.49], [0.0, 6.1, 7.29], [2.64, 7.62, 7.28], [1.8, 0.0, 8.23], [1.74, 6.13, 8.23], [4.38, 7.59, 8.23], [2.64, 4.58, 9.46], [3.52, 9.14, 10.65], [0.88, 7.62, 10.65], [3.52, 6.1, 10.65], [0.0, 6.1, 11.89], [2.64, 7.62, 11.89], [1.76, 9.14, 13.14], [1.76, 6.1, 13.14], [4.4, 7.62, 13.14], [2.64, 4.57, 14.35], [3.52, 9.15, 15.56], [0.88, 7.62, 15.56], [3.52, 6.1, 15.56], [0.0, 6.1, 16.81], [2.63, 7.62, 16.81], [1.75, 0.01, 18.05], [1.76, 6.09, 18.06], [4.39, 7.63, 18.03], [2.66, 4.58, 19.28], [3.45, 9.05, 20.46], [0.95, 7.56, 20.4], [3.65, 6.17, 20.46], [4.94, 1.49, 32.96], [0.98, 8.35, 32.96], [3.61, 8.35, 32.96], [2.3, 1.49, 33.04], [2.3, 7.59, 30.92], [0.99, 0.73, 30.93], [3.61, 0.74, 30.92], [4.94, 7.6, 30.94], [4.94, 1.49, 28.89], [0.97, 8.36, 28.89], [3.62, 8.35, 28.88], [2.3, 1.49, 28.89], [2.31, 7.62, 26.84], [1.0, 0.71, 26.84], [3.64, 0.76, 26.84], [4.91, 7.6, 26.83], [5.05, 1.49, 24.78], [0.96, 8.28, 24.79], [3.59, 8.45, 24.75], [2.31, 1.52, 24.82], [2.4, 7.52, 22.67], [1.23, 0.52, 22.74], [3.76, 1.02, 22.74], [4.83, 7.73, 22.73], [4.94, 6.06, 32.96], [0.98, 3.78, 32.96], [3.61, 3.78, 32.96], [2.3, 6.07, 33.04], [2.3, 3.01, 30.92], [0.99, 5.3, 30.93], [3.61, 5.31, 30.92], [4.94, 3.03, 30.94], [4.94, 6.06, 28.89], [0.97, 3.79, 28.89], [3.62, 3.78, 28.88], [2.3, 6.06, 28.89], [2.28, 3.05, 26.85], [0.96, 5.33, 26.84], [3.6, 5.28, 26.85], [4.96, 3.03, 26.83], [4.86, 6.07, 24.79], [0.99, 3.87, 24.77], [3.62, 3.72, 24.8], [2.31, 6.08, 24.81], [2.16, 2.99, 22.69], [0.88, 5.59, 22.75], [3.47, 5.1, 22.75], [5.02, 3.13, 22.75]], "largest_force_eV_per_A": 0.071}, "run_times": ["structure search with the learned potential PET-MAD and D3 (102 atoms): 180 s on 16 vCPUs (Intel Xeon).", "r²SCAN+rVV10 relaxation of a slab in our DFT code, 5 runs (48 to 102 atoms): 44 to 241 s each on 16 vCPUs (AMD EPYC, Intel Xeon).", "r²SCAN+rVV10 single point of a slab in our DFT code, 5 runs (48 to 102 atoms): 40 to 211 s each on 16 vCPUs (AMD EPYC)."]}